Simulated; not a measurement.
{"formula": "Cs4RbKAs2", "space_group": "P-6m2", "property": "spin–orbit splittings at the band edges", "method": {"name": "r²SCAN with spin–orbit coupling", "program": "dft", "known_error": "In our tests on 11 semiconductors with no atom heavier than tellurium, r²SCAN's split-off energies were typically 5% under the measured ones (in Carrier and Wei, arXiv:cond-mat/0403409), while its gaps are usually too narrow, and its spin splittings have had only one test against measurement (Sakano et al., arXiv:1205.3005)."}, "notes": ["The bands, and so the gap, were made self-consistent with spin–orbit coupling, with no atom moved."], "caution": "Some of these results are doubtful; see the notes after them.", "values": {"r²SCAN_gap_without_the_coupling_eV": 0.32, "r²SCAN_gap_with_the_coupling_eV": 0.32, "valence_top_at": "M", "conduction_bottom_at": "Γ", "valence_spin_splitting_meV": 0, "valence_spin_splitting_coefficient_α_eV_Å": 0.06, "conduction_spin_splitting_meV": 0, "conduction_spin_splitting_coefficient_α_eV_Å": "under 0.05"}, "structure": {"cell": {"a": 5.971, "c": 11.353}, "sites": [["Cs", "2g", 0, 0, 0.3334], ["Cs", "2h", "1/3", "2/3", 0.1664], ["Rb", "1e", "2/3", "1/3", 0], ["K", "1f", "2/3", "1/3", 0.5], ["As", "1a", 0, 0, 0], ["As", "1d", "1/3", "2/3", 0.5]], "relaxed_in": "r²SCAN+rVV10", "starting_structure": "a calculated one from the Open Quantum Materials Database"}, "ground_state": {"method": "r²SCAN+rVV10", "program": "dft", "energy_above_hull_meV_per_atom": 1, "magnetic_order": "none"}, "notes_on_the_results": {"notes": ["r²SCAN's gap with the coupling, 0.32 eV, is well under HSE06's with spin–orbit coupling, 0.55, which can make the spin splittings many times too large.", "Without the coupling, neither edge is a threefold level that lies clear of the other bands, so no split-off energy is given.", "Spins at the valence edge: the band's two branches lie within 1 meV of each other. Near M they part by 2αk, with a linear coefficient α of 0.06 eV Å along [0 1 0] and next to nothing across it. The spins keep mostly to one axis, along [0 0 1]. Their component along it makes up 100% of their squared length, with each direction of k weighted by its splitting squared. Rashba's pattern makes up 49% of the spins' squared length, with the same weights.", "Spins at the conduction edge: the band's two branches lie within 1 meV of each other. Near Γ they have no splitting that is linear in k, or one with a coefficient under 0.05 eV Å.", "The remaining notes are on the crystal's structure and ground state.", "In r²SCAN+rVV10, a gap as narrow as this crystal's is often half the real one, or less."]}, "run_times": {"this_property": ["r²SCAN single point, 2 runs (8 atoms): 14 s (32 k-points) and 33 s (196 k-points) on 4 vCPUs (Intel Xeon).", "r²SCAN single point with band energies, 3 runs (8 atoms, 81 k-points): from 7 s (bands at 10 k-points) to 50 s (bands at 57 k-points) on 4 vCPUs, summing to 74 s.", "r²SCAN+SOC single point with band energies (8 atoms, 75 k-points, with a search for the band edges over many further k-points): 19 s on 16 vCPUs (AMD EPYC).", "Together these used 13 vCPU-minutes."]}}